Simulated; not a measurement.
{"formula": "AgInTeSe", "space_group": "Cc", "property": "point defect", "of": {"defect": "F on Te's site"}, "method": {"name": "HSE06 supercell at one k-point, with the atoms held where r²SCAN+rVV10 left them after a search in PBEsol, and corrected for its size", "program": "VASP 6.6.1, with our DFT code for the band gap and the permittivities, and pydefect 0.10.1 for the correction"}, "notes": ["Charges from +1 to −1 were calculated, in a supercell of 48 atoms whose images lie 11.7 Å apart. There, at one mean-value k-point, away from Γ, VASP relaxed eleven defect structures with PBEsol, and then, with r²SCAN+rVV10, the best at each charge that the defect held. A relaxation stops, often at its first step in the second functional, once it is predicted to gain under 4 meV more in the first or 8 meV in the second, and that gain is counted. One that runs out of steps may have up to 50 meV left. The size correction (after Kumagai and Oba) uses a static permittivity of 10.3 to 11.2 by axis, from our DFT code's perturbation theory with r²SCAN. That functional gives this crystal a direct gap of only 0.48 eV, so the permittivity is a rough one, from a coarse k-mesh that avoids the points of high symmetry.", "Only the nearest neighbours are listed, so longer bonds may be left out.", "A shallow level's depth isn't the hybrid's own, since the model takes its mass and permittivity from the study in r²SCAN.", "The remaining notes are on the crystal's structure and ground state.", "r²SCAN+rVV10 puts Cu's and Ag's filled d levels too high, so such a compound's gap is typically 0.6 to 1.1 eV too narrow, and can close.", "With spin–orbit coupling a gap in r²SCAN+rVV10 is usually too narrow, so it needn't be nearer the real one than the gap without."], "structure": {"cell": {"a": 8.888, "b": 8.899, "c": 7.527, "beta": 125.23}, "sites": [["Ag", "4a", 0, 0.1396, 0], ["In", "4a", 0.0198, 0.383, 0.4984], ["Te", "4a", 0.135, 0.1214, 0.7482], ["Se", "4a", 0.1362, 0.3796, 0.2495]], "relaxed_in": "r²SCAN+rVV10", "starting_structure": "a calculated one from the Open Quantum Materials Database"}, "values": {"host_band_gap_eV": 0.92, "stable_charges": [1, 0], "transition_levels": [{"charges": "+1/0", "above_valence_band_eV": 0.91, "below_conduction_band_eV": 0.01, "kind": "shallow donor"}]}, "ground_state": {"method": "r²SCAN+rVV10", "program": "our DFT code", "energy_above_hull_meV_per_atom": 7, "magnetic_order": "none"}, "notes_on_the_results": {"notes": ["VASP then ran HSE06 on three of the defect's structures and on the perfect cell, with the atoms held. Those are the states that were stable in r²SCAN or might become so, and the hybrid hasn't tested any other charge. The valence-band top is the perfect cell's highest level, moved by r²SCAN's step from its k-point to the true top, and the gap of 0.9 eV is HSE06's by our DFT code. These values leave out spin–orbit coupling, which narrows the ground state's gap by 0.10 eV.", "As the Fermi level rises through the gap, the defect's charge goes from +1 to 0. (+1/0) is shallow: no deeper state of its electron was found, and a hydrogen-like model with a calculated band mass of 0.09 free-electron masses binds it by roughly 0.011 eV. No negative state was found to be stable in the gap (though the crossing (+1/−1) lies only 0.19 eV inside the conduction band).", "Counting from the valence-band top, the study from r²SCAN+rVV10's energies, in the same gap, has (+1/0) shallow, about 0.011 eV from the conduction-band bottom by a hydrogen-like model.", "At a charge of +1, it has 2 In at 2.18 Å, where Te had 2 Ag at 2.78 Å and 2 In at 2.79 Å (of which 2 Ag are now 4.09 to 4.27 Å away), and lies 1.2 Å off the site."], "on_the_method": {"known_error": "Twenty donors' levels were 0.13 eV from measured ones on average, but the eight deeper than 0.1 eV were 0.3 off and the worst 1.2."}}, "run_times": {"this_property": ["Our DFT code, r²SCAN single point, 2 runs (8 atoms): 12 s (36 k-points) and 30 s (180 k-points) on 4 vCPUs (AMD EPYC).", "Our DFT code, r²SCAN single point with band energies (8 atoms, 100 k-points, bands at 146 k-points): 18 s on 16 vCPUs (AMD EPYC).", "Our DFT code, r²SCAN single point with band energies (8 atoms, 100 k-points, bands at 5 k-points): 19 s on 4 vCPUs (AMD EPYC).", "Our DFT code, HSE06 single point with band energies (8 atoms, 75 k-points, bands at 1 k-point): 2.7 min on 16 vCPUs (AMD EPYC).", "Our DFT code, HSE06 single point (8 atoms, 75 k-points): 2.3 min on 16 vCPUs (AMD EPYC).", "Our DFT code, r²SCAN single point with band energies (8 atoms, 75 k-points, bands at 4 k-points): 14 s on 4 vCPUs (AMD EPYC).", "Our DFT code, r²SCAN DFPT permittivity and Born charges with their ground state (8 atoms, 32 k-points): 2.3 min on 16 vCPUs (AMD EPYC).", "Our DFT code, r²SCAN DFPT Γ-point phonons with their ground state (8 atoms, 32 k-points): 12 min on 16 vCPUs (AMD EPYC).", "pydefect, finite-size charge corrections, 14 runs: 2 to 3 s each on 4 vCPUs (AMD EPYC), summing to 30 s.", "Its runs, timed or not, include those on the perfect crystal, and the semilocal search for the defect's structures."]}}